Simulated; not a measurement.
{"formula": "InGeTe3", "space_group": "P2_1/m", "property": "band gap", "method": {"name": "HSE06, without phonons or spin–orbit coupling, but for the values that name the coupling", "program": "dft", "known_error": "In our tests HSE06 closed several narrow gaps, of up to 0.3 eV, and an optical one of 0.75 eV. A zero can also be false where the real crystal has a lower symmetry."}, "notes": ["The calculation keeps the crystal's symmetry, so it could miss a gap that needs orbitals or charges to order, or atoms to pair."], "structure": {"cell": {"a": 5.653, "b": 4.275, "c": 12.799, "beta": 93.37}, "sites": [["In", "2e", 0.0258, 0.25, 0.3803], ["Ge", "2e", 0.7533, 0.25, 0.9431], ["Te", "2e", 0.2368, 0.25, 0.907], ["Te", "2e", 0.2875, 0.25, 0.5827], ["Te", "2e", 0.3155, 0.25, 0.2147]], "relaxed_in": "r²SCAN+rVV10", "starting_structure": "a calculated one from the Alexandria database"}, "values": {"band_gap_eV": 0.0, "band_gap_with_spin_orbit_eV": 0.0}, "ground_state": {"method": "r²SCAN+rVV10", "program": "dft", "energy_above_hull_meV_per_atom": 109, "band_gap_eV": 0.0, "band_gap_with_spin_orbit_eV": 0.0, "magnetic_order": "none"}, "notes_on_the_results": {"notes": ["When HSE06 is made self-consistent with spin–orbit coupling, there is still no gap.", "The remaining notes are on the crystal's structure and ground state.", "The crystal lies 109 meV per atom above another structure of this formula, one built by analogy with a form of InSiTe₃, in space group P-31m."]}, "run_times": {"this_property": ["HSE06 single point with band energies (10 atoms, 70 k-points, bands at 12 k-points): 5.9 min on 16 vCPUs (AMD EPYC).", "r²SCAN+SOC single point with band energies (10 atoms, 100 k-points, with a search for the band edges over many further k-points): 31 s on 16 vCPUs (AMD EPYC).", "HSE06+SOC single point with band energies (10 atoms, 70 k-points, bands at 4 k-points): 1.7 h on 32 vCPUs (AMD EPYC).", "r²SCAN single point (10 atoms, 32 k-points): 16 s on 4 vCPUs (AMD EPYC).", "r²SCAN single point (10 atoms, 288 k-points): 18 s on 16 vCPUs (AMD EPYC).", "r²SCAN single point with band energies (10 atoms, 144 k-points, bands at 226 k-points): 24 s on 16 vCPUs (AMD EPYC).", "Together these used 57 vCPU-hours."]}}